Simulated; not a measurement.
{"formula": "Ba2SiSe4", "space_group": "P2_1/m", "property": "effective masses", "method": {"name": "r²SCAN+rVV10 without spin–orbit coupling or phonons, as the bare bands' conductivity masses, averaged over each edge's carriers at 300 K", "program": "The DFT code and BoltzTraP2 26.3.1", "known_error": "In our tests against HSE06 with spin–orbit coupling, r²SCAN's mean masses were 8% off for the electrons of 12 semiconductors and 13% off for the holes of nine, which were mostly too light."}, "notes": ["A carrier's mass is the harmonic mean over directions.", "The distance to the next band is the least at one k-point, among the states within 0.1 eV of the edge.", "The remaining notes are on the crystal's structure and ground state.", "The gap in r²SCAN+rVV10 is typically 20 to 30% too narrow, by our tests."], "caution": "The crystal's structure or ground state is in some doubt; see the notes after the results.", "values": {"electron_mass_mₑ": 0.7, "electron_masses_by_direction_mₑ": {"along b": 0.51, "at 25° from c": 0.52, "at 25° from the normal to the bc plane": 2.5}, "electron_density_of_states_mass_mₑ": 1.5, "effective_density_of_conduction_states_at_300_K_per_cm3": 4.7e+19, "conduction_bottom_at": "Γ", "distance_to_the_next_conduction_band_eV": 0.06, "hole_mass_mₑ": 0.68, "hole_masses_by_direction_mₑ": {"along b": 0.24, "at 9° from c": 6.1, "at 9° from the normal to the bc plane": 7.0}, "hole_density_of_states_mass_mₑ": 1.8, "effective_density_of_valence_states_at_300_K_per_cm3": 6.2e+19, "valence_top_at": "Γ", "distance_to_the_next_valence_band_eV": 0.06}, "structure": {"cell": {"a": 6.876, "b": 7.034, "c": 9.194, "beta": 109.22}, "sites": [["Ba", "2e", 0.2087, 0.25, 0.0415], ["Ba", "2e", 0.2951, 0.25, 0.5808], ["Si", "2e", 0.8004, 0.25, 0.2146], ["Se", "2e", 0.589, 0.25, 0.3596], ["Se", "2e", 0.6444, 0.25, 0.9534], ["Se", "4f", 0.011, 0.5051, 0.2768]], "relaxed_in": "r²SCAN+rVV10", "starting_structure": "a calculated one from the Materials Project"}, "ground_state": {"method": "r²SCAN+rVV10", "program": "dft", "energy_above_hull_meV_per_atom": 0, "magnetic_order": "none"}, "notes_on_the_results": {"notes": ["The remaining notes are on the crystal's structure and ground state.", "Learned potentials relaxed some other structures of this formula and put them higher, and DFT didn't calculate them, so one may still be lower."]}, "run_times": {"this_property": ["r²SCAN+rVV10 single point with band energies, 6 runs (14 atoms, 24 k-points): from 13 s (bands at 42 k-points) to 56 s (bands at 320 k-points) on 16 vCPUs, summing to 3.4 min.", "r²SCAN+rVV10 single point with band energies (14 atoms, 24 k-points, bands at 1 k-point): 28 s on 4 vCPUs (AMD EPYC).", "BoltzTraP2, band interpolation and Boltzmann transport (14 atoms, 8 bands, 777 irreducible k-points): 25 s on 4 vCPUs (AMD EPYC).", "Together these used 58 vCPU-minutes."]}}